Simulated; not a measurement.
{"formula": "MoO2", "space_group": "P4_2/mnm", "property": "surface energy and work function", "of": {"face": "(1 0 0)", "termination": "O, with Mo at 1.05 Å beneath it as cut"}, "method": {"name": "r²SCAN on a slab", "program": "dft"}, "notes": ["The cut breaks 14.8 Mo–O (1.97 Å) bonds per nm², for the two new faces together.", "In r²SCAN+U (U = 2.7 eV on Mo) the crystal is a metal. Here it's relaxed and cut without the U, since our slabs can't be started from the orbitals that it fills with one. The slab's d or f electrons may still have settled in other orbitals than the crystal's, which isn't checked directly.", "The slab is bare and stoichiometric. A learned potential (PET-OMat) chose its cut and starting positions, from which r²SCAN relaxed it.", "The remaining notes are on the crystal's structure and ground state.", "A real form can lie above another if it is made at high pressure or temperature. DFT can also misrank two forms, as r²SCAN puts rutile above anatase, and hcp Co above bcc.", "Without a U, r²SCAN can turn an insulating oxide or halide with moments into a metal.", "r²SCAN can give a metal moments that are too large, or that the real one lacks, and can choose the wrong order."], "caution": "Some of these results are doubtful; see the notes after them.", "structure": {"cell": {"a": 4.895, "c": 2.764}, "sites": [["Mo", "2a", 0, 0, 0], ["O", "4f", 0.2841, 0.2841, 0]], "relaxed_in": "r²SCAN", "starting_structure": "a calculated one from the Materials Project", "slab": {"atoms": 36, "thickness_A": 14.7, "surface_cell": {"a": 5.61, "b": 5.62, "gamma": 121.0}}}, "values": {"surface_energy_J_per_m2": null, "work_function_eV": null}, "ground_state": {"method": "r²SCAN", "program": "dft", "energy_above_hull_meV_per_atom": 68, "magnetic_order": "antiferromagnetic"}, "notes_on_the_results": {"notes": ["The slab, or the cell that it's set against, may not have kept the crystal's state of spins and orbitals. So its figures are unreliable, and none is given as a value.", "The remaining notes are on the crystal's structure and ground state.", "The crystal's relaxation moved far from the starting structure.", "The crystal lies 68 meV per atom above another structure of this formula, one from the Materials Project in space group P2_1/c."], "on_the_method": {"known_error": "None applies, since it gives no value."}}, "run_times": {"this_property": ["The learned potential PET-OMat, first guess at the structure, which DFT may not use (12 atoms): 8 s on 4 vCPUs (Intel Xeon).", "The learned potential PET-OMat, screening and relaxations of candidate slabs, 4 runs: from 47 s (at most 96 atoms, 1 face) to 3.0 min (at most 96 atoms, 9 faces) on 16 vCPUs (Intel Xeon), summing to 6.8 min.", "r²SCAN relaxation in a fixed cell, with its SCF unconverged, 2 runs (48 atoms, 35 k-points, spin-polarised, cell with vacuum, 6 steps): 29 to 32 min each on 16 vCPUs (AMD EPYC).", "r²SCAN relaxation in a fixed cell, 2 runs (48 atoms, 35 k-points, spin-polarised, cell with vacuum): 89 min (14 steps) and 3.0 h (17 steps) on 32 vCPUs.", "r²SCAN relaxation in a fixed cell, 4 runs (spin-polarised, cell with vacuum): from 17 min to 54 min (both of those: 48 atoms, 32 k-points, 10 steps) on 16 vCPUs (AMD EPYC), summing to 1.9 h.", "r²SCAN single point, 6 runs: from 49 s (12 atoms, 1,728 k-points, spin-polarised) to 20 min (48 atoms, 80 k-points, spin-polarised, cell with vacuum) on 16 vCPUs (AMD EPYC), summing to 40 min.", "Together these used 201 vCPU-hours.", "These runs were for 3 cuts of its faces together."]}}